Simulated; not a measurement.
{"material": "Ni(111) on TaN(10−10) (tungsten carbide structure)", "family": "metal films on conducting carbides and nitrides", "design": {"metal": "Ni(111)", "substrate": "theta-TaN(10-10)"}, "interface": "Ni(111) on TaN(10−10) (tungsten carbide structure)", "metal_structure": "fcc", "model": "A clean film on a clean face, at 0 K. It is strained to a common cell with at least six of its atoms to a layer, and never to a smaller one or a multiple of that, even where the two lattices match, so it usually meets the face at many different sites. The work of adhesion is the work to part them, or twice the metal's surface energy if that is less. The contact angle follows from it by the Young–Dupré equation.", "method": "r²SCAN+rVV10 with PAW at 450 eV, in the DFT code. The learned potential PET-MAD searched for the face's reconstruction and the film's placing, and DFT relaxed the lowest that it found, with the ceramic's lower half held and the film's outer layers rigid. There is no dipole correction. Each material's crystal and surface energy, and an insulator's band edges, were calculated once beforehand, and aren't among this design's timed runs.", "check_against_measurements": {"summary": "The work of adhesion was compared with published wetting, mostly read at second hand (Samsonov 1980, Xiao 1996, Nicholas 1998, Frage 2002, and others). Nearly all is of liquid drops, whose works were divided by 0.78, the median ratio of the liquids' measured tensions to the calculated surface energies. Only six pairs on these crystals were scored, too few for a verdict. Changes between Ag, Cu, Co and Ni on TiN were 0.89 J/m² off, against 1.68 for predicting none. The one change of substrate was 2.7 J/m² off, against a single doubtful angle for Co on ZrN, so the least change is supported only for a change of metal. On TiN and TiC, Ag, Cu, Co and Sn came out 0.5 to 1.2 J/m² too high. Pairs that reacted in the laboratory or were disputed were left out, though some are allowed here, such as Co on TiC. The angle was not scored, and the height is unchecked. Those six are all on the rock salt structure. Two that were found later, Cu on Mo₂C and Ag on Ti₂SnC, were missed by 0.1 and 0.2 J/m². The second was calculated to wet fully, so its value is just twice silver's surface energy. The other structures are unchecked, as are films of Sb, Bi and compounds.", "properties": {"work of adhesion": {"bar": "missed, with an error in a change of 1.30 J/m² where at most 0.45 was allowed, on 4 independent changes where 8 were needed", "least_change_taken_as_resolved": "1.5 J/m²"}}}, "warnings": ["The pair was screened for reactions by a potential with no spin, which can miss this metal's."], "work_of_adhesion_J_per_m2": 2.95, "work_to_part_J_per_m2": 2.95, "work_to_part_before_sides_relax_J_per_m2": 3.17, "work_to_part_by_PET_MAD_J_per_m2": 2.33, "given_back_as_sides_relax_J_per_m2": {"film": 0.16, "ceramic": 0.07}, "contact_angle_degrees": 79, "metal_surface_energy_J_per_m2": 2.47, "ceramic_surface_energy_mean_of_both_faces_J_per_m2": 2.44, "first_layer_above_highest_ceramic_atom_angstrom": 1.83, "first_layer_to_nearest_ceramic_atom": {"Ni–Ta": {"least_angstrom": 2.71, "mean_angstrom": 2.84, "film_atoms": 13, "film_atoms_near_the_least": 11, "near_means_within_angstrom": 0.35}, "Ni–N": {"least_angstrom": 1.89, "mean_angstrom": 2.19, "film_atoms": 13, "film_atoms_near_the_least": 8, "near_means_within_angstrom": 0.35}}, "in_the_top_angstrom_of_a_cell_of_the_bare_face": "1 N and 1 Ta", "area_angstrom2": 67.5, "film_principal_strains": [0.043, -0.0432], "angle_as_laid_between_film_shortest_in_plane_bond_and_face_shortest_repeat_degrees": 10.5, "k_mesh": [4, 3, 1], "crystals": ["TaN is indexed in P-6m2, with a = 2.930 Å, c = 2.880 Å, as DFT relaxed it. It started from the Crystallography Open Database's entry 1538016, which PET-MAD relaxed first."], "structure_relaxed_by_PET_MAD": {"cell_angstrom": [[-5.86, 2.88, 0.0], [-5.86, -8.64, 0.0], [0.0, 0.0, 27.492]], "elements": ["Ta", "Ta", "Ta", "Ta", "Ta", "Ta", "Ta", "Ta", "N", "N", "N", "N", "N", "N", "N", "N", "Ta", "Ta", "Ta", "Ta", "Ta", "Ta", "Ta", "Ta", "N", "N", "N", "N", "N", "N", "N", "N", "Ta", "Ta", "Ta", "Ta", "Ta", "Ta", "Ta", "Ta", "N", "N", "N", "N", "N", "N", "N", "N", "Ta", "Ta", "Ta", "Ta", "Ta", "Ta", "Ta", "Ta", "N", "N", "N", "N", "N", "N", "N", "N", "Ni", "Ni", "Ni", "Ni", "Ni", "Ni", "Ni", "Ni", "Ni", "Ni", "Ni", "Ni", "Ni", "Ni", "Ni", "Ni", "Ni", "Ni", "Ni", "Ni", "Ni", "Ni", "Ni", "Ni", "Ni", "Ni", "Ni", "Ni", "Ni", "Ni", "Ni", "Ni", "Ni", "Ni", "Ni", "Ni", "Ni", "Ni", "Ni", "Ni", "Ni", "Ni", "Ni", "Ni", "Ni", "Ni", "Ni", "Ni", "Ni", "Ni", "Ni", "Ni"], "positions_angstrom": [[-7.348, -7.217, 5.958], [-4.418, 1.423, 5.958], [-4.418, -4.337, 5.958], [-7.348, -4.337, 5.958], [-10.278, -4.337, 5.958], [-1.488, -1.457, 5.958], [-4.418, -1.457, 5.958], [-7.348, -1.457, 5.958], [-5.885, -5.778, 5.5], [-8.814, -5.778, 5.5], [-2.955, -2.898, 5.5], [-5.885, -2.898, 5.5], [-8.814, -2.898, 5.5], [-0.025, -0.018, 5.5], [-2.955, -0.018, 5.5], [-5.885, -0.018, 5.5], [-5.859, -5.761, 8.303], [-8.789, -5.761, 8.303], [-2.93, -2.881, 8.303], [-5.859, -2.881, 8.303], [-8.789, -2.881, 8.303], [-5.859, 2.879, 8.303], [-2.93, -0.001, 8.303], [-5.859, -0.001, 8.303], [-7.324, -4.32, 9.175], [-10.254, -4.32, 9.175], [-4.395, -1.44, 9.175], [-7.324, -1.44, 9.175], [-4.395, -4.32, 9.175], [-7.324, -7.2, 9.175], [-4.395, 1.44, 9.175], [-1.465, -1.44, 9.175], [-7.325, -5.76, 10.854], [-10.254, -5.76, 10.866], [-4.391, -2.881, 10.854], [-7.324, -2.88, 10.861], [-4.392, -5.761, 10.861], [-1.462, -0.0, 10.856], [-4.395, 0.0, 10.856], [-7.321, -0.001, 10.866], [-5.857, -4.323, 11.68], [-8.794, -4.324, 11.712], [-2.922, -1.443, 11.687], [-5.861, -1.445, 11.697], [-8.78, -1.441, 11.712], [-5.853, -7.2, 11.698], [-8.791, -7.202, 11.687], [-5.857, 1.438, 11.716], [-5.866, -5.753, 13.426], [-8.789, -5.761, 13.454], [-2.928, -2.878, 13.453], [-5.849, -2.885, 13.425], [-8.789, -2.88, 13.47], [-5.862, 2.882, 13.466], [-2.928, 0.002, 13.418], [-5.857, -0.001, 13.466], [-7.316, -4.332, 14.064], [-10.272, -4.3, 14.178], [-4.384, -1.444, 14.039], [-7.304, -1.465, 14.174], [-4.397, -4.304, 14.06], [-7.328, -7.191, 14.039], [-4.38, 1.418, 14.111], [-1.477, -1.417, 14.109], [-16.406, -9.793, 15.894], [-18.718, -10.328, 15.901], [-13.673, -6.712, 15.89], [-16.001, -7.27, 15.912], [-18.324, -7.84, 15.911], [-14.639, -11.491, 16.171], [-10.946, -3.64, 15.913], [-13.265, -4.201, 15.91], [-15.595, -4.769, 15.893], [-11.931, -8.38, 16.159], [-14.189, -9.065, 16.1], [-9.22, -5.282, 16.09], [-11.482, -5.969, 16.16], [-15.129, -10.151, 18.051], [-17.355, -10.863, 17.916], [-12.42, -7.062, 18.064], [-14.67, -7.724, 17.985], [-16.916, -8.422, 17.912], [-19.133, -9.099, 18.02], [-9.702, -3.978, 18.059], [-11.965, -4.611, 18.017], [-14.203, -5.32, 17.91], [-16.432, -5.991, 18.008], [-12.843, -9.54, 18.053], [-13.735, -2.885, 17.978], [-10.124, -6.444, 18.044], [-13.753, -10.633, 19.991], [-16.007, -11.298, 19.991], [-11.049, -7.532, 19.991], [-13.302, -8.196, 19.991], [-15.556, -8.861, 19.991], [-17.81, -9.526, 19.991], [-8.344, -4.43, 19.991], [-10.598, -5.095, 19.991], [-12.852, -5.76, 19.991], [-15.105, -6.424, 19.991], [-17.359, -7.089, 19.991], [-12.401, -3.322, 19.991], [-14.655, -3.987, 19.991], [-16.458, -9.895, 21.992], [-18.711, -10.56, 21.992], [-13.753, -6.793, 21.992], [-16.007, -7.458, 21.992], [-18.26, -8.123, 21.992], [-14.655, -11.667, 21.992], [-11.049, -3.692, 21.992], [-13.302, -4.356, 21.992], [-15.556, -5.021, 21.992], [-11.95, -8.566, 21.992], [-14.204, -9.23, 21.992], [-9.246, -5.464, 21.992], [-11.499, -6.129, 21.992]]}, "structure_relaxed_by_DFT": {"cell_angstrom": [[-5.86, 2.88, 0.0], [-5.86, -8.64, 0.0], [0.0, 0.0, 27.492]], "elements": ["Ta", "Ta", "Ta", "Ta", "Ta", "Ta", "Ta", "Ta", "N", "N", "N", "N", "N", "N", "N", "N", "Ta", "Ta", "Ta", "Ta", "Ta", "Ta", "Ta", "Ta", "N", "N", "N", "N", "N", "N", "N", "N", "Ta", "Ta", "Ta", "Ta", "Ta", "Ta", "Ta", "Ta", "N", "N", "N", "N", "N", "N", "N", "N", "Ta", "Ta", "Ta", "Ta", "Ta", "Ta", "Ta", "Ta", "N", "N", "N", "N", "N", "N", "N", "N", "Ni", "Ni", "Ni", "Ni", "Ni", "Ni", "Ni", "Ni", "Ni", "Ni", "Ni", "Ni", "Ni", "Ni", "Ni", "Ni", "Ni", "Ni", "Ni", "Ni", "Ni", "Ni", "Ni", "Ni", "Ni", "Ni", "Ni", "Ni", "Ni", "Ni", "Ni", "Ni", "Ni", "Ni", "Ni", "Ni", "Ni", "Ni", "Ni", "Ni", "Ni", "Ni", "Ni", "Ni", "Ni", "Ni", "Ni", "Ni", "Ni", "Ni", "Ni", "Ni"], "positions_angstrom": [[-7.348, -7.217, 5.958], [-4.418, 1.423, 5.958], [-4.418, -4.337, 5.958], [-7.348, -4.337, 5.958], [-10.278, -4.337, 5.958], [-1.488, -1.457, 5.958], [-4.418, -1.457, 5.958], [-7.348, -1.457, 5.958], [-5.885, -5.778, 5.5], [-8.814, -5.778, 5.5], [-2.955, -2.898, 5.5], [-5.885, -2.898, 5.5], [-8.814, -2.898, 5.5], [-0.025, -0.018, 5.5], [-2.955, -0.018, 5.5], [-5.885, -0.018, 5.5], [-5.859, -5.761, 8.303], [-8.789, -5.761, 8.303], [-2.93, -2.881, 8.303], [-5.859, -2.881, 8.303], [-8.789, -2.881, 8.303], [-5.859, 2.879, 8.303], [-2.93, -0.001, 8.303], [-5.859, -0.001, 8.303], [-7.324, -4.32, 9.175], [-10.254, -4.32, 9.175], [-4.395, -1.44, 9.175], [-7.324, -1.44, 9.175], [-4.395, -4.32, 9.175], [-7.324, -7.2, 9.175], [-4.395, 1.44, 9.175], [-1.465, -1.44, 9.175], [-7.326, -5.76, 10.857], [-10.255, -5.76, 10.865], [-4.391, -2.88, 10.857], [-7.327, -2.881, 10.862], [-4.39, -5.76, 10.862], [-1.46, 0.0, 10.858], [-4.397, -0.001, 10.858], [-7.322, -0.0, 10.865], [-5.859, -4.32, 11.685], [-8.794, -4.321, 11.717], [-2.925, -1.439, 11.691], [-5.864, -1.443, 11.703], [-8.783, -1.439, 11.717], [-5.853, -7.198, 11.704], [-8.792, -7.202, 11.691], [-5.859, 1.44, 11.718], [-5.862, -5.759, 13.408], [-8.786, -5.765, 13.43], [-2.931, -2.879, 13.431], [-5.857, -2.884, 13.408], [-8.788, -2.881, 13.45], [-5.86, 2.88, 13.444], [-2.93, -0.002, 13.4], [-5.857, -0.004, 13.444], [-7.311, -4.34, 14.042], [-10.265, -4.307, 14.154], [-4.388, -1.449, 14.018], [-7.31, -1.458, 14.153], [-4.406, -4.302, 14.041], [-7.33, -7.194, 14.018], [-4.379, 1.415, 14.083], [-1.478, -1.418, 14.081], [-16.414, -9.808, 15.893], [-18.736, -10.345, 15.894], [-13.68, -6.737, 15.884], [-16.001, -7.287, 15.9], [-18.322, -7.878, 15.919], [-14.651, -11.509, 16.156], [-10.972, -3.638, 15.917], [-13.28, -4.218, 15.899], [-15.613, -4.781, 15.888], [-11.934, -8.406, 16.139], [-14.19, -9.092, 16.066], [-9.245, -5.29, 16.061], [-11.505, -5.975, 16.141], [-15.124, -10.162, 18.04], [-17.357, -10.869, 17.918], [-12.412, -7.072, 18.052], [-14.664, -7.746, 17.969], [-16.915, -8.422, 17.914], [-19.139, -9.096, 18.011], [-9.7, -3.984, 18.05], [-11.97, -4.623, 18.008], [-14.206, -5.327, 17.909], [-16.437, -5.996, 17.996], [-12.846, -9.534, 18.044], [-13.749, -2.884, 17.96], [-10.132, -6.438, 18.033], [-13.75, -10.623, 19.991], [-16.004, -11.287, 19.991], [-11.046, -7.521, 19.991], [-13.3, -8.186, 19.991], [-15.553, -8.85, 19.991], [-17.807, -9.515, 19.991], [-8.341, -4.419, 19.991], [-10.595, -5.084, 19.991], [-12.849, -5.749, 19.991], [-15.102, -6.413, 19.991], [-17.356, -7.078, 19.991], [-12.398, -3.312, 19.991], [-14.652, -3.976, 19.991], [-16.455, -9.884, 21.992], [-18.708, -10.549, 21.992], [-13.75, -6.782, 21.992], [-16.004, -7.447, 21.992], [-18.258, -8.112, 21.992], [-14.652, -11.656, 21.992], [-11.046, -3.681, 21.992], [-13.3, -4.346, 21.992], [-15.553, -5.01, 21.992], [-11.947, -8.555, 21.992], [-14.201, -9.219, 21.992], [-9.243, -5.453, 21.992], [-11.496, -6.118, 21.992]]}, "run_times": ["search of a film's placings with PET-MAD (116 atoms): 53 s on 16 vCPUs (AMD EPYC).", "r²SCAN+rVV10 relaxation of a slab (116 atoms): 262 s on 60 vCPUs (AMD EPYC).", "r²SCAN+rVV10 relaxation of a slab, 4 runs (52 to 64 atoms): 25 to 282 s each on 16 vCPUs (AMD EPYC, Intel Xeon)."]}